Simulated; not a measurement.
{"formula": "BaIr2Si2", "space_group": "P2_1/c", "property": "dilute substitutional solute", "of": {"solute": "Ga"}, "method": {"name": "r²SCAN supercell, relaxed in a fixed cell and corrected for its strain", "program": "dft", "known_error": "In pure non-magnetic metals, plain r²SCAN missed 22 measured heats of solution by 0.13 eV on average and up to 0.5, 32 changes of volume by 0.6 Å³ and up to 3.8, with transition metals' the worst, and 18 bindings with a vacancy by 0.07 eV and up to 0.2, and all three heats at saturation were 0.3 to 0.7 eV too high; no compound was checked."}, "notes": ["One atom of Ga took the place of one of Si or Ir or Ba in a supercell of 60 atoms that repeats every 10.2 Å, and the atoms were relaxed in the fixed cell. Each of five unlike sites was calculated.", "An element's sites are numbered in the order in which the structure lists them.", "The values leave out spin–orbit coupling."], "values": {"replaces": "Si", "site": ["Si", "4e", 0.4366, 0.6489, 0.6864], "heat_of_solution_from_its_element_eV": -1.08, "chemical_potential_of_the_replaced_atom_for_that_heat_from_its_element_eV": -1.85, "heat_of_solution_at_saturation_eV": 0.0, "change_of_volume_Å3_per_solute_atom": 4.0}, "structure": {"cell": {"a": 7.922, "b": 6.726, "c": 7.725, "beta": 91.83}, "sites": [["Ba", "4e", 0.2345, 0.1175, 0.497], ["Ir", "4e", 0.1377, 0.6671, 0.6705], ["Ir", "4e", 0.3788, 0.6046, 0.3858], ["Si", "4e", 0.0736, 0.5801, 0.3718], ["Si", "4e", 0.4366, 0.6489, 0.6864]], "relaxed_in": "r²SCAN", "starting_structure": "a calculated one from the Materials Project"}, "ground_state": {"method": "r²SCAN", "program": "dft", "energy_above_hull_meV_per_atom": 0, "magnetic_order": "none"}, "notes_on_the_results": {"notes": ["Its heat of solution on Si2 is −1.08 eV, counted from α-Ga (space group Cmce), so dissolving it gives off heat. That is for the growth of the host that favours the solute most, with a chemical potential, counted from the element at 0 K, of −1.85 eV for Si, in equilibrium with solid BaIr₂ (structure by analogy). The heat would be −1.01 eV on Si1, 0.41 eV on Ir1, 0.82 eV on Ir2 and 1.44 eV on Ba, in the growth that favours each. So those differences needn't be site preferences. The Ga prefers the site of Si2 to that of Ir1 by 2.78 eV where the host is grown poorest in Si, the site of Ir1 to that of Si2 by 0.11 eV where it is poorest in Ir, and the site of Si2 to that of Ir1 by 1.08 eV where it is poorest in Ba. At saturation the heat on Si2 is 0.00 eV, with chemical potentials, counted from the elements at 0 K, of −1.08 eV for Ga and −1.85 eV for Si, in equilibrium with solid BaIr₂Ga₂ from OQMD. That heat depends on how stable solid BaIr₂Ga₂ really is, for which only a predicted structure was used. With little or no cost even then, it may dissolve far beyond the dilute limit, or form a compound that isn't listed.", "With the Ga on Si2, relaxing moves the nearest atoms: 4 Ir by 0.09 Å outwards on average. The Ga ends 0.04 Å off the site, and as nearest neighbours has 4 Ir at 2.42 to 2.48 Å. By the cell's stress and the host's bulk modulus, each atom of Ga would swell the crystal by 4.0 Å³, or 20% of a mean atom's volume. This state has no moments, and no run started with one on the solute.", "On Si1 the Ga would change the volume by +5.0 Å³, and has 4 Ir at 2.45 to 2.55 Å and 1 Si at 2.59 Å. On Ir1 it would change the volume by +4.8 Å³, and has 4 Si at 2.50 to 2.59 Å and 2 Ir at 2.87 to 2.92 Å. On Ir2 it would change the volume by +4.6 Å³, and has 4 Si at 2.45 to 2.50 Å and 1 Ir at 2.85 Å. On Ba it would change the volume by −5.6 Å³, ends 1.13 Å off the site, and has 2 Ir at 2.55 to 2.67 Å and 2 Si at 2.80 to 2.87 Å.", "No site between the atoms was calculated. Each cell was relaxed again after the Ga had been pushed 0.3 Å off its place, so that no symmetry could hold it. That gained no more than 0.02 eV. A lower form may still have been missed. Zero-point motion and the entropy of vibrations are left out."]}, "run_times": {"this_property": ["Choice of a supercell: 2 s on 16 vCPUs (Intel Xeon).", "r²SCAN single point, 13 runs: from 54 s (20 atoms, 432 k-points) to 5.3 min (60 atoms, 144 k-points) on 16 vCPUs (AMD EPYC), summing to 34 min.", "r²SCAN relaxation in a fixed cell, 15 runs (60 atoms, 18 k-points): from 53 s (4 steps) to 1.8 min (9 steps) on 16 vCPUs (AMD EPYC), summing to 18 min.", "Together these used 14 vCPU-hours.", "Its runs, timed or not, include those on the perfect crystal, but not any shared ones behind its elements' energies and its competing phases."]}}